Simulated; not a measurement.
{"formula": "Zr3Sn2Se8", "space_group": "C2/m", "property": "relaxed structure and formation energy", "method": {"name": "r²SCAN+rVV10", "program": "dft"}, "notes": ["The values with spin–orbit coupling rest on a further run, with no atom moved. All the others leave it out.", "The hull is built from a list of measured and predicted phases of these elements, in the same method. Most of those were relaxed by a learned potential and then loosely by DFT, which in a few left the potential's cell as it was.", "In our tests the cohesive energies of 22 transition metals missed by 0.4 eV per atom on average, and a compound carries its elements' errors in proportion.", "A label such as Zr1 counts that element's sites, in the structure's order.", "The formation energy is relative to ω-Zr (lower in r²SCAN+rVV10 than its usual form), grey Sn and trigonal Se.", "Our list of phases has no other structure of this formula, so none was compared."], "caution": "Some of these results are doubtful; see the notes after them.", "values": {"formation_energy_eV_per_atom": -1.154, "energy_above_hull_meV_per_atom": 82, "cohesive_energy_eV_per_atom": 4.73, "band_gap_eV": 0.59, "gap_is_direct": false, "least_direct_gap_eV": 0.88, "density_g_per_cm3": 5.29, "volume_Å3_per_atom": 27.59, "magnetic_order": "none", "formation_energy_with_spin_orbit_eV_per_atom": -1.15, "band_gap_with_spin_orbit_eV": 0.58, "least_direct_gap_with_spin_orbit_eV": 0.86, "dimensions_of_bonding": 3, "is_polar": false, "nearest_neighbours_Å": {"Zr–Se": 2.6, "Sn–Se": 2.88}, "neighbours": {"Zr1": "6 Se at 2.68 Å [ZrSe₆ octahedron]", "Zr2": "6 Se (2 at 2.60, 2 at 2.72 and 2 at 2.77 Å) [ZrSe₆ octahedron, angles 86 to 96°]", "Sn": "6 Se at 2.88 to 3.05 Å [SnSe₆ trigonal prism]", "Se1": "3 Zr (1 at 2.68 and 2 at 2.77 Å) and 1 Sn at 3.05 Å", "Se2": "2 Zr at 2.60 Å (89° apart) and 1 Sn at 3.03 Å", "Se3": "2 Zr at 2.68 and 2.72 Å and 2 Sn at 2.88 and 2.99 Å"}, "shortest_distances_of_other_pairs_Å": {"Zr–Zr": 3.65}, "lowest_mixture_of_other_formulas": [{"formula": "ZrSnSe3", "space_group": "Pnma", "share_of_atoms": 0.769, "formation_energy_eV_per_atom": -1.135, "structure_is_by_analogy": true}, {"formula": "ZrSe2", "space_group": "P-3m1", "share_of_atoms": 0.231, "formation_energy_eV_per_atom": -1.57, "structure_is_from": "the Materials Project"}], "energy_above_that_mixture_meV_per_atom": 82}, "structure": {"cell": {"a": 14.494, "b": 7.68, "c": 6.749, "beta": 107.25}, "sites": [["Zr", "2a", 0, 0, 0], ["Zr", "4h", 0, 0.2623, 0.5], ["Sn", "4i", 0.2513, 0, 0.8341], ["Se", "4i", 0.1093, 0, 0.3982], ["Se", "4i", 0.3835, 0, 0.5614], ["Se", "8j", 0.1119, 0.2426, 0.9013]], "relaxed_in": "r²SCAN+rVV10", "before_relaxation": {"source": "a calculated one from the Alexandria database", "space_group": "C2/m", "cell": {"a": 14.727, "b": 7.774, "c": 6.809, "beta": 107.14}, "sites": [["Zr", "2a", 0, 0, 0], ["Zr", "4h", 0, 0.2637, 0.5], ["Sn", "4i", 0.2436, 0, 0.8283], ["Se", "4i", 0.1083, 0, 0.3978], ["Se", "4i", 0.386, 0, 0.5658], ["Se", "8j", 0.1113, 0.2426, 0.9014]]}}, "notes_on_the_results": {"notes": ["DFT reaches this structure both by itself and after a learned potential has taken the relaxation's first steps. No distortion of lower symmetry was looked for, except any that an order of spins or orbitals brings, so the crystal may be unstable against one.", "With a gap as narrow as this crystal's, r²SCAN+rVV10 can put the wrong valley lowest, as it does in Ge.", "Through its 6 Se, Zr1 shares edges with 4 Zr and 2 Sn, and corners with 6 Sn. Through its 6 Se, Zr2 shares edges with 4 Zr and 2 Sn, and corners with 4 Sn. Through its 6 Se, Sn shares edges with 3 Zr and 2 Sn, and corners with 7 Zr.", "No moments survive from a start with parallel spins.", "The band gap is indirect, from a point near k = (1, 0.33, 0) to Γ. The least direct gap lies at a point near k = (0.18, 0.01, 0.21). Here k is in the reciprocal axes of the conventional cell.", "At its size, the gap in r²SCAN+rVV10 is typically 20 to 40% too narrow, by our tests, and can be under half the real one."], "on_the_method": {"known_error": "On compounds with a large volume per atom in our tests, it missed measured formation enthalpies by 0.06 eV per atom and volumes by 1.7% on average. Its competing phases and elements may have used any of our builds. Put on one zero, their energies agreed within 0.13 meV per atom in nine of ten, but about one magnetic run in fifty ended in another state."}}, "run_times": {"relaxation_and_ground_state": ["The learned potential PET-MAD, first guess at the structure, which DFT may not use (13 atoms): 37 s on 4 vCPUs (AMD EPYC).", "r²SCAN+rVV10 single point, 3 runs (13 atoms): from 17 s (48 k-points) to 30 s (30 k-points, spin-polarised) on 4 vCPUs (AMD EPYC), summing to 73 s.", "r²SCAN+rVV10 single point, 3 runs (13 atoms): from 8 s (120 k-points) to 17 s (192 k-points) on 16 vCPUs (AMD EPYC), summing to 37 s.", "r²SCAN+rVV10 relaxation, 2 runs (13 atoms): 13 s (30 k-points, 8 steps) and 23 s (60 k-points, 10 steps) on 16 vCPUs (AMD EPYC).", "r²SCAN+rVV10 single point with band energies, 3 runs (13 atoms, 72 k-points): from 10 s (bands at 37 k-points) to 24 s (bands at 117 k-points) on 16 vCPUs (AMD EPYC), summing to 45 s.", "r²SCAN+rVV10+SOC single point with band energies (13 atoms, 48 k-points, bands at 13 k-points): 21 s on 16 vCPUs (AMD EPYC).", "Together these used 44 vCPU-minutes."]}}